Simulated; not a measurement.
{"formula": "LaGaO3", "space_group": "Pnma", "property": "point defect", "of": {"defect": "O vacancy", "site": ["O", "8d", 0.2262, 0.5371, 0.7267]}, "method": {"name": "DD-RSH-CAM supercell at one k-point, with the atoms held where r²SCAN left them after a search in PBEsol, and corrected for its size", "program": "VASP 6.6.1, with our DFT code for the band gap and the permittivities, and pydefect 0.10.1 for the correction", "known_error": "Seven anion vacancies' levels were 0.2 eV from measured ones on average."}, "notes": ["Charges from +2 to −2 were calculated, in a supercell of 80 atoms whose images lie 11.0 Å apart. There, at one mean-value k-point, away from Γ, VASP relaxed twelve defect structures with PBEsol, and then, with r²SCAN, the best at each charge that the defect held. A relaxation stops, often at its first step in the second functional, once it is predicted to gain under 4 meV more in the first or 8 meV in the second, and that gain is counted. One that runs out of steps may have up to 50 meV left. The size correction (after Kumagai and Oba) uses a static permittivity of 25 to 31 by axis. Of two sites it is on the one that is lowest at a charge of +2, by 0.07 eV in PBEsol. Its other charges were started only there, and on another site its levels may differ.", "The remaining notes are on the crystal's structure and ground state.", "The gap in r²SCAN is typically 20 to 30% too narrow, by our tests."], "caution": "Some of these results are doubtful; see the notes after them.", "values": {"host_band_gap_eV": 6.47, "stable_charges": [2, 1, 0, -2], "further_charges_may_be_stable": true, "transition_levels": [{"charges": "+2/+1", "above_valence_band_eV": 3.94, "below_conduction_band_eV": 2.53}, {"charges": "+1/0", "above_valence_band_eV": 4.17, "below_conduction_band_eV": 2.31}, {"charges": "0/-2", "above_valence_band_eV": 6.01, "below_conduction_band_eV": 0.46}]}, "structure": {"cell": {"a": 5.501, "b": 7.782, "c": 5.523}, "sites": [["La", "4c", 0.0203, 0.25, 0.4947], ["Ga", "4a", 0, 0, 0], ["O", "4c", -0.0086, 0.25, 0.9307], ["O", "8d", 0.2262, 0.5371, 0.7267]], "relaxed_in": "r²SCAN", "starting_structure": "a measured one from the Crystallography Open Database"}, "ground_state": {"method": "r²SCAN", "program": "our DFT code", "energy_above_hull_meV_per_atom": 0, "magnetic_order": "none"}, "notes_on_the_results": {"notes": ["VASP then ran DD-RSH-CAM on five of the defect's structures and on the perfect cell, with the atoms held. Those are the states that were stable in r²SCAN or might become so, and the hybrid hasn't tested any other charge. The valence-band top is the perfect cell's highest level, moved by r²SCAN's step from its k-point to the true top, and the gap of 6.5 eV is DD-RSH-CAM's by our DFT code. DD-RSH-CAM's share of exact exchange falls from 100% at short range to 22% at long range, which is the inverse of the crystal's electronic permittivity, and is half way between at 0.3 Å.", "As the Fermi level rises through the gap, the defect's charge goes from +2 to +1, then 0, then −2. (+2/+1) lies 3.94 eV above the valence-band top and 2.53 eV below the conduction-band bottom. (+1/0) lies 4.17 eV above the valence-band top and 2.31 eV below the conduction-band bottom. (0/−2) lies 6.01 eV above the valence-band top and 0.46 eV below the conduction-band bottom. It takes more than one electron at once, but there the charge −1 lies 0.06 eV higher, so near that a negative U isn't shown.", "Counting from the valence-band top, the study from r²SCAN's energies, in HSE06's gap of 5.4 eV, has (+2/+1) at 3.27 eV; (+1/0) at 3.41 eV; (0/−2) at 5.17 eV. That puts (+2/+1) 2.15 eV, (+1/0) 2.01 eV and (0/−2) 0.25 eV below HSE06's conduction-band bottom.", "At a charge of +2, its 2 nearest Ga (at first 1.98 Å away) move about 0.15 Å outwards. At a charge of +1, with one unpaired electron, its 2 nearest Ga (at first 1.98 Å away) move about 0.05 Å outwards. At a charge of 0, its 2 nearest Ga (at first 1.98 Å away) move about 0.15 Å inwards. At a charge of −2, its 2 nearest Ga (at first 1.98 Å away) move about 0.25 Å inwards.", "The charge +1 is stable by only 0.11 eV, which is within this method's error, so it may not be stable at all. In our tests on nine oxides of Zn, Cd or main-group metals, DD-RSH-CAM's gap was always wider than the measured one, by 0.7 eV on average. So this gap may be too wide, and levels may lie nearer one edge or both than is given."]}, "run_times": {"this_property": ["Our DFT code, r²SCAN DFPT permittivity and Born charges with their ground state (20 atoms, 36 k-points, further k-points of its own for the field's response): 10 s on 16 vCPUs (AMD EPYC).", "Our DFT code, RPA@r²SCAN dielectric matrix at one q-point with its ground state (20 atoms, 2 k-points, 986 empty bands, 150 eV screening cutoff): 18 s on 16 vCPUs (AMD EPYC).", "Our DFT code, DD-RSH-CAM single point (20 atoms, 24 k-points): 72 s on 16 vCPUs (Intel Xeon).", "Our DFT code, DD-RSH-CAM's screened stand-in single point with band energies (20 atoms, 24 k-points, bands at 4 k-points): 4.3 min on 16 vCPUs (AMD EPYC).", "Our DFT code, r²SCAN single point (20 atoms, 36 k-points): 8 s on 4 vCPUs (AMD EPYC).", "Our DFT code, HSE06 single point with band energies (20 atoms, 24 k-points, bands at 4 k-points): 86 s on 16 vCPUs (AMD EPYC).", "Our DFT code, r²SCAN single point with band energies (20 atoms, 72 k-points, bands at 4 k-points): 15 s on 4 vCPUs (AMD EPYC).", "Our DFT code, r²SCAN DFPT Γ-point phonons, permittivity and Born charges with their ground state (20 atoms, 36 k-points, further k-points of its own for the field's response): 46 s on 16 vCPUs (AMD EPYC).", "pydefect, finite-size charge corrections, 18 runs: 2 to 4 s each on 4 vCPUs, summing to 45 s.", "Its runs, timed or not, include those on the perfect crystal, and the semilocal search for the defect's structures."]}}